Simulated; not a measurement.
{"formula": "Ba2CuSn3", "space_group": "Fmmm", "property": "Mössbauer parameters", "of": {"nucleus": "119Sn"}, "method": {"name": "r²SCAN", "program": "dft", "known_error": "In our tests its isomer shifts missed 27 measured ones by 0.12 mm/s on average, and its splittings were typically a quarter off, and too large for tin(II)."}, "notes": ["The parameters are for atoms at rest. Velocities are for the γ ray of 23.87 keV. The splitting has the sign of eQVzz, for the excited level's tabulated quadrupole moment Q of −132 mb (Stone, IAEA, INDC(NDS)-0833, 2021). A site's number counts its element's sites in the structure's order.", "The isomer shift is against CaSnO₃ or SnO₂, from the density at the nucleus by a straight line that is fitted to the measured shifts of 27 sites. How well it ranks similar crystals hasn't been tested.", "Spin–orbit coupling is left out, which can move the gradients at and beside Sn. In our tests it moved some heavy elements' by next to nothing, and Bi's in Bi₂Se₃ by over half."], "values": {"sites": {"Sn1": {"isomer_shift_mm_per_s": 1.93, "quadrupole_splitting_mm_per_s": -1.21, "Vzz_1e21_V_per_m2": 13.6, "asymmetry": 0.67, "Vzz_axis": "along a"}, "Sn2": {"isomer_shift_mm_per_s": 1.96, "quadrupole_splitting_mm_per_s": -1.02, "Vzz_1e21_V_per_m2": 12.1, "asymmetry": 0.33, "Vzz_axis": "at 86° to its shortest bond (to Cu)"}}, "mean_isomer_shift_mm_per_s": 1.95}, "structure": {"cell": {"a": 9.389, "b": 10.295, "c": 16.288}, "sites": [["Ba", "8f", 0.25, 0.25, 0.25], ["Ba", "8h", 0, 0.2395, 0], ["Cu", "8i", 0, 0, 0.3321], ["Sn", "8i", 0, 0, 0.1746], ["Sn", "16n", 0.2336, 0, 0.4126]], "relaxed_in": "r²SCAN", "starting_structure": "a calculated one from the Alexandria database"}, "ground_state": {"method": "r²SCAN", "program": "dft", "energy_above_hull_meV_per_atom": 4, "magnetic_order": "none"}, "notes_on_the_results": {"notes": ["By Löwdin's projections, Sn1's valence shell holds 1.38 s and 3.01 p electrons, of which the p orbital along the axis of Vzz holds 0.82 electrons, and the two across it 1.09 each on average; Sn2's valence shell holds 1.39 s and 2.97 p electrons, of which the p orbital along the axis of Vzz holds 0.82 electrons, and the two across it 1.08 each on average. These counts move charge from anions to cations, so they compare only between sites with like neighbours, and to about 0.03 electron. In our tests such counts followed large changes of a gradient, but not always those of about 10%. In a few test crystals an s electron was worth about +3.6 mm/s of shift, and a p electron −0.4."]}, "run_times": {"this_property": ["r²SCAN single point with electric field gradients, 2 runs (12 atoms): 13 s (243 k-points) and 33 s (512 k-points) on 16 vCPUs.", "r²SCAN single point (12 atoms, 243 k-points): 16 s on 16 vCPUs (AMD EPYC).", "Together these used 17 vCPU-minutes."]}}